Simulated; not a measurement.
{"formula": "CaIrPd", "space_group": "Imma", "property": "electric field gradients and quadrupole couplings", "method": {"name": "r²SCAN", "program": "our DFT code", "known_error": "These runs use's own PAW data, which differ from the ground state's."}, "notes": ["The gradients are for atoms at rest. Vzz is the tensor's principal value of largest size. A coupling is the size of eQVzz/h, for the isotope's tabulated quadrupole moment Q (Stone, IAEA, INDC(NDS)-0833, 2021).", "Spin–orbit coupling is left out, which can move the gradients at and beside Ir. In our tests it moved some heavy elements' by next to nothing, and Bi's in Bi₂Se₃ by over half."], "caution": "Some of these results are doubtful; see the notes after them.", "values": {"sites": {"Ca": {"Vzz_1e21_V_per_m2": -0.74, "asymmetry": 0.26, "isotope": "43Ca", "quadrupole_coupling_size_MHz": 0.727, "highest_NQR_line_MHz": 0.155}, "Ir": {"Vzz_1e21_V_per_m2": -15.0, "asymmetry": 0.38, "Vzz_axis": "at 60° to its shortest bond (to Ir)", "isotope": "191Ir", "quadrupole_coupling_size_MHz": 295, "highest_NQR_line_MHz": 151}, "Pd": {"Vzz_1e21_V_per_m2": -10.8, "asymmetry": 0.4, "isotope": "105Pd", "quadrupole_coupling_size_MHz": 172, "highest_NQR_line_MHz": 50.2}}}, "structure": {"cell": {"a": 5.135, "b": 5.422, "c": 7.847}, "sites": [["Ca", "4e", 0, 0.25, 0.6197], ["Ir", "4c", 0.25, 0.25, 0.25], ["Pd", "4a", 0, 0, 0]], "relaxed_in": "r²SCAN", "starting_structure": "a calculated one from the Alexandria database"}, "ground_state": {"method": "r²SCAN", "program": "our DFT code", "energy_above_hull_meV_per_atom": 48, "magnetic_order": "none"}, "notes_on_the_results": {"notes": ["By Löwdin's projections in our DFT code, Ir's d orbitals hold 8.05 electrons, and dxy + dx²−y² − (dxz + dyz)/2 − dz² is +0.12, with z along the axis of Vzz. These counts move charge from anions to cations, so they compare only between sites with like neighbours, and to about 0.03 electron. A positive imbalance makes Vzz more positive, but uneven p orbitals, which aren't counted, often outweigh it.", "The gradient at Pd is what is left of large parts that cancel. In our repeats of gradients over 0.3 × 10²¹ V/m² that passed our other checks, our DFT code's and VASP's sizes differed by over a quarter at 3 of 36 sites of Pd.", "The gradient at Ir is less sure than the known error says.", "At Ca and Pd, a coarser mesh of k-points may change the gradient by up to a quarter, or by 0.04 × 10²¹ V/m² where it is small."]}, "run_times": {"this_property": ["Our DFT code, r²SCAN single point with electric field gradients (6 atoms, 16×16×16 k-mesh): 98 s on 4 vCPUs (Intel Xeon).", "Our DFT code, r²SCAN single point with electric field gradients on a coarser k-mesh as a check (6 atoms, 1,728 k-points): 37 s on 4 vCPUs (Intel Xeon).", "Our DFT code, r²SCAN single point (6 atoms, 10×10×10 k-mesh): 15 s on 4 vCPUs (AMD EPYC).", "Together these used 10 vCPU-minutes."]}}